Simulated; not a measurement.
{"formula": "La8As4Se3S", "space_group": "R-3m", "property": "electric field gradients and quadrupole couplings", "method": {"name": "r²SCAN+rVV10", "program": "dft", "known_error": "In our tests on 74 crystals, 83 quadrupole couplings of various elements lay typically 10% from the measured ones, and within 25% four times in five, though small ones can be far off."}, "notes": ["The gradients are for atoms at rest. Vzz is the tensor's principal value of largest size. A coupling is the size of eQVzz/h, for the isotope's tabulated quadrupole moment Q (Stone, IAEA, INDC(NDS)-0833, 2021). A site's number counts its element's sites in the structure's order."], "caution": "Some of these results are doubtful; see the notes after them.", "values": {"sites": {"La1": {"Vzz_1e21_V_per_m2": 0.44, "asymmetry": 0.0, "isotope": "139La", "quadrupole_coupling_size_MHz": 2.21, "highest_NQR_line_MHz": 0.473}, "La2": {"Vzz_1e21_V_per_m2": 0.95, "asymmetry": 0.36, "isotope": "139La", "quadrupole_coupling_size_MHz": 4.74, "highest_NQR_line_MHz": 1.0}, "As1": {"Vzz_1e21_V_per_m2": 1.12, "asymmetry": 0.0, "Vzz_axis": "along c", "isotope": "75As", "quadrupole_coupling_size_MHz": 8.43, "highest_NQR_line_MHz": 4.21}, "As2": {"Vzz_1e21_V_per_m2": 1.15, "asymmetry": 0.08, "Vzz_axis": "along c", "isotope": "75As", "quadrupole_coupling_size_MHz": 8.63, "highest_NQR_line_MHz": 4.32}, "Se": {"Vzz_1e21_V_per_m2": -1.43, "asymmetry": 0.27}, "S": {"Vzz_1e21_V_per_m2": -0.52, "asymmetry": 0.0, "isotope": "33S", "quadrupole_coupling_size_MHz": 0.874, "highest_NQR_line_MHz": 0.437}}}, "structure": {"cell": {"a": 8.638, "c": 21.116}, "sites": [["La", "6c", 0, 0, 0.2526], ["La", "18h", 0.1647, 0.8353, 0.585], ["As", "3a", 0, 0, 0], ["As", "9e", 0.5, 0, 0], ["Se", "9d", 0.5, 0, 0.5], ["S", "3b", 0, 0, 0.5]], "relaxed_in": "r²SCAN+rVV10", "starting_structure": "a calculated one from the Alexandria database"}, "ground_state": {"method": "r²SCAN+rVV10", "program": "dft", "energy_above_hull_meV_per_atom": 4, "magnetic_order": "none"}, "notes_on_the_results": {"notes": ["By Löwdin's projections, As1's p orbital along the axis of Vzz holds 1.32 electrons, and the two across it 1.32 each on average; As2's p orbital along the axis of Vzz holds 1.31 electrons, and the two across it 1.31 each on average. These counts move charge from anions to cations, so they compare only between sites with like neighbours, and to about 0.03 electron. In our tests an imbalance of under 0.2 electron followed the gradient poorly.", "At La1, La2, Se and S, a coarser mesh of k-points may change the gradient by up to a quarter, or by 0.04 × 10²¹ V/m² where it is small."]}, "run_times": {"this_property": ["r²SCAN+rVV10 single point with electric field gradients, 2 runs (16 atoms): 18 s (6×6×6 k-mesh) and 20 s (432 k-points) on 16 vCPUs (AMD EPYC).", "r²SCAN+rVV10 single point (16 atoms, 8×8×8 k-mesh): 38 s on 16 vCPUs (AMD EPYC).", "Together these used 20 vCPU-minutes."]}}